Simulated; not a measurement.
{"formula": "Tl2Cu2SnS4", "space_group": "Ibam", "property": "orbital make-up of the electronic states", "method": {"name": "r²SCAN, with Löwdin's projections of the states", "program": "our DFT code", "known_error": "In our tests on 61 crystals, our DFT code and VASP agreed within 0.05 eV on a centre and 1 point on a share nine times in ten, but another choice of orbitals often changes a share by 10 to 60% of itself, and typically moves a centre by 0.1 eV, or by 0.3 for an early metal's d and 0.7 for a metal's p."}, "notes": ["Our DFT code projects the states on free atoms' orbitals, made orthogonal by Löwdin's method, and our own script averages over energy, so counts and shares are approximate.", "A shell's centre is the mean energy of the middle 80% of its filled states, over all its element's atoms, and its marks are the means around their 10% and 90% points. Its count includes its share of the bonds, so a formally empty shell has one too.", "Energies are from the valence-band top, and states are counted down to −12 eV, or −17 for Tl 6s, Tl 6p, Sn 5s, Sn 5p and S 3p. A shell may have gaps between its marks, so its centre is a mean and needn't be a level. Weight in a distant band can pull a mark far out, and the centre too.", "The shares of the highest filled and the lowest empty state are means over any states that are degenerate with them. Those within 0.3 eV can differ, since a flatter band nearby can outweigh that state.", "The rest of the states lies in shells that aren't named, such as most elements' outer s, or in no orbital, as between the atoms. Most metals' empty p shells aren't projected on, so their neighbours' counts and shares take in part of that weight.", "These states are calculated without spin–orbit coupling, which would split Sn 5p and Tl 6p.", "The remaining notes are on the crystal's structure and ground state.", "r²SCAN puts Cu's and Ag's filled d levels too high, so such a compound's gap is typically 0.6 to 1.1 eV too narrow, and can close.", "With spin–orbit coupling a gap in r²SCAN is usually too narrow, so it needn't be nearer the real one than the gap without."], "values": {"filled_shells": {"Tl 6s": {"electrons_per_atom": 1.9, "centre_eV": -5.2, "lower_mark_eV": -6.8, "upper_mark_eV": -2.5}, "Tl 6p": {"electrons_per_atom": 0.9, "centre_eV": null, "lower_mark_eV": null, "upper_mark_eV": -0.8}, "Cu 3d": {"electrons_per_atom": 9.8, "centre_eV": -1.75, "lower_mark_eV": -3.5, "upper_mark_eV": -0.6}, "Sn 5s": {"electrons_per_atom": 1.2, "centre_eV": -9.1, "lower_mark_eV": -14.4, "upper_mark_eV": -4.8}, "Sn 5p": {"electrons_per_atom": 2.0, "centre_eV": null, "lower_mark_eV": null, "upper_mark_eV": -2.6}, "S 3p": {"electrons_per_atom": 4.7, "centre_eV": -3.44, "lower_mark_eV": -6.1, "upper_mark_eV": -0.7}}, "shares_within_0.3_eV_of_the_valence_band_top_percent": {"Cu 3d": 47, "S 3p": 46, "Tl 6s": 2, "Tl 6p": 2, "Sn 5p": 1, "the rest": 2}, "shares_within_0.3_eV_of_the_conduction_band_bottom_percent": {"Tl 6p": 53, "Sn 5s": 17, "S 3p": 17, "Cu 3d": 5, "Tl 6s": 1, "the rest": 7}, "shares_of_the_highest_filled_state_percent": {"S 3p": 53, "Cu 3d": 39, "Tl 6s": 6, "Tl 6p": 1, "the rest": 1}, "shares_of_the_lowest_empty_state_percent": {"Tl 6p": 57, "Sn 5s": 17, "S 3p": 13, "Cu 3d": 5, "the rest": 7}}, "structure": {"cell": {"a": 5.29, "b": 11.503, "c": 13.614}, "sites": [["Tl", "8j", 0.2364, 0.3789, 0], ["Cu", "8g", 0, 0.2748, 0.25], ["Sn", "4a", 0, 0, 0.25], ["S", "16k", 0.2328, 0.1308, 0.1448]], "relaxed_in": "r²SCAN", "starting_structure": "a measured one from the Crystallography Open Database"}, "ground_state": {"method": "r²SCAN", "program": "our DFT code", "energy_above_hull_meV_per_atom": 35, "magnetic_order": "none"}, "notes_on_the_results": {"notes": ["Part of Tl 6p lies far down, among the s bands, which pull its lower mark down to −13.7 eV, and can pull its centre too, which comes out at −5.26 eV, so neither is given as a value.", "Part of Sn 5p lies far down, among the s bands, which pull its lower mark down to −13.4 eV, and can pull its centre too, which comes out at −6.74 eV, so neither is given as a value."]}, "run_times": {"this_property": ["Our DFT code, r²SCAN single point with density of states (18 atoms, 6×6×6 k-mesh, 12×12×12 k-mesh for the density of states): 70 s on 16 vCPUs (AMD EPYC)."]}}